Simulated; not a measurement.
{"formula": "CaCo2AsP", "space_group": "I4mm", "property": "electric field gradients and quadrupole couplings", "method": {"name": "r²SCAN", "program": "dft", "known_error": "In our tests on 74 crystals, none a known magnet or with a U, 83 quadrupole couplings lay typically 10% from the measured ones, but small ones can be far off, and in four salts with nearly degenerate d orbitals Fe's Mössbauer splittings were mostly 1.6 to 3 times too large."}, "notes": ["The gradients are for atoms at rest. Vzz is the tensor's principal value of largest size. A coupling is the size of eQVzz/h, for the isotope's tabulated quadrupole moment Q (Stone, IAEA, INDC(NDS)-0833, 2021).", "The gradients are those of the magnetic state, whose order, uneven filling of the orbitals or slight distortion can give a site a gradient or an asymmetry that the structure's symmetry forbids. Where it makes a site's atoms differ, the largest is given. An NQR line leaves out the hyperfine field of that order, which would split it.", "The remaining notes are on the crystal's structure and ground state.", "r²SCAN puts the magnetic metals Cr, Fe and Co too low in energy beside many of their compounds, so one that has been made can seem unstable, most of all where that element is among its competing phases.", "r²SCAN can give a metal moments that are too large, or that the real one lacks, and can choose the wrong order."], "caution": "Some of these results are doubtful; see the notes after them.", "structure": {"cell": {"a": 3.913, "c": 9.888}, "sites": [["Ca", "2a", 0, 0, 0], ["Co", "4b", 0, 0.5, 0.2413], ["As", "2a", 0, 0, 0.3671], ["P", "2a", 0, 0, 0.6391]], "relaxed_in": "r²SCAN", "starting_structure": "a calculated one from the Open Quantum Materials Database"}, "values": {"sites": {"Ca": {"Vzz_1e21_V_per_m2": -0.95, "asymmetry": 0.0, "isotope": "43Ca", "quadrupole_coupling_size_MHz": 0.934, "highest_NQR_line_MHz": 0.2}, "Co": {"Vzz_1e21_V_per_m2": -2.02, "asymmetry": 0.38, "isotope": "59Co", "quadrupole_coupling_size_MHz": 20.5, "highest_NQR_line_MHz": 4.33}, "As": {"Vzz_1e21_V_per_m2": 12.2, "asymmetry": 0.0, "Vzz_axis": "along c", "isotope": "75As", "quadrupole_coupling_size_MHz": 92.0, "highest_NQR_line_MHz": 46.0}, "P": {"Vzz_1e21_V_per_m2": 6.4, "asymmetry": 0.0}}}, "ground_state": {"method": "r²SCAN", "program": "dft", "energy_above_hull_meV_per_atom": 63, "magnetic_order": "ferromagnetic"}, "notes_on_the_results": {"notes": ["By Löwdin's projections, As's p orbital along the axis of Vzz holds 1.14 electrons, and the two across it 1.33 each on average. These counts move charge from anions to cations, so they compare only between sites with like neighbours, and to about 0.03 electron. In our tests an imbalance of under 0.2 electron followed the gradient poorly.", "At Ca, Co and P, a coarser mesh of k-points may change the gradient by up to a quarter, or by 0.04 × 10²¹ V/m² where it is small."]}, "run_times": {"this_property": ["r²SCAN single point with electric field gradients, 2 runs (5 atoms, spin-polarised): 43 s (3,087 k-points) and 57 s (5,400 k-points) on 16 vCPUs (AMD EPYC).", "r²SCAN single point (5 atoms, 1,200 k-points, spin-polarised): 59 s on 4 vCPUs (AMD EPYC).", "Together these used 31 vCPU-minutes."]}}